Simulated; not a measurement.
{"material": "HfO2 with Sr on 3.12% of the cation sites and compensating vacancies on 1.56% of the O sites, as a (001) film at +2% biaxial strain", "series": ["Fluorite oxides with 1 Sr on cation sites and 1 anion vacancy, in a cell of 32 formula units, as a (001) film at +2% strain: the host changes", "HfO2 with 1 Sr on cation sites and 1 anion vacancy, in a cell of 32 formula units, as a (001) film: the strain changes", "HfO2 with 1 X on cation sites and 1 anion vacancy, in a cell of 32 formula units, as a (001) film at +2% strain: the element X changes", "HfO2 with n Sr on cation sites and n anion vacancies, in a cell of 32 formula units, as a (001) film at +2% strain: the number n changes"], "method": "Plane-wave PAW DFT in our DFT code, with static nuclei, in a neutral periodic cell of 32 formula units, Hf31SrO63. Structures were searched with the learned potential PET-MAD, which also proposed the steps, and relaxed on r²SCAN+rVV10's forces at the k-point (¼, ¼, ¼). Values in r²SCAN, PBEsol and LDA are each relaxed again in that functional, on its own lattice, and HSE06's are single points on the r²SCAN+rVV10 structures. Energies, gaps and charges are taken on four k-points that include Γ, after a search for lower electronic states, which also tries spin in the main method, and in the others if the gap is narrow. A gap is between the last filled and the first empty level there, a defect's included. The smooth cutoff is centred at 570 eV, or 510 eV in HSE06. The film is a bulk cell with no surfaces, whose plane is held at this strain from the same composition's stress-free polar phase (positive is tensile). It can stretch and shear out of that plane. The polar phase's long axis is a, its polar and spacer layers alternate along b, and its polar axis is c. Space groups are those of the pure oxides. Each phase was tested for a plateau by relaxing its atoms further, towards 0.001 eV/Å, and then its cell if they moved, and any fall of over 0.5 meV per formula unit was kept. The cations are in one fixed quasi-random arrangement. Coordinations are Hoppe's effective ones, with their weighted bond lengths. PET-MAD tried each compensating vacancy or guest anion on each site in turn, separately in each stress-free phase. The search for the tetragonal phase leans against forms in which Hf and Zr lose their eighth bond, and of two searches for a sevenfold phase, one that keeps it whole is preferred to one that half collapses. Each rival phase is clamped to the same plane, in the lowest of the orientations that fit it best. The polar phase has the film's named orientation, and is listed again in its own lowest one, which is the fair match for its rivals. Lattices are in the first one's axes. The orientations that are tried follow the pure phase's shape and symmetry, so with dopants or vacancies an untried one can lie lower. The other methods keep the main one's orientations, which needn't be their lowest, as the functionals differ in how far they favour a denser one. A phase that wasn't found may last in an orientation that fits less well. Two cells' levels are lined up by the mean electrostatic potential at their O atoms. There is no vibrational, surface or interface energy.", "known_errors": ["The checks against measurements give mean differences, for r²SCAN+rVV10 unless another method is named. Our marks were set beforehand. A value's is in brackets, and changes between compositions or stresses have to be within 50% of their size, with 80% going the right way.", "The polar phase's lattice constants, against measured ones of HfO2 with Ce, Y or Zr and of ZrO2: 0.6% off on 16 values (mark 1%). This met our marks.", "The HSE06 gap, against a film of Hf0.5Zr0.5O2: 6% too high on 1 value (mark 10%). This met our marks.", "The tetragonal phase's energy over the monoclinic's at 0 K, against the heats of that change in hot HfO2 and ZrO2: 28% too high on 2 values (mark 30%); the change is 98% off. This missed our marks.", "Whether the dopants with which one lab found a high remanent polarisation (Y, La, Sr, Ba, Nd, Sm and Er) favour polar over monoclinic HfO2, at 6.25%, more than those with a low one (Al, Ga, In, Mg, Co and Ni): 42 of 42 pairs go the right way. This met our marks. The order within either group wasn't tested.", "Which way HfO2's phases move with more Y, Sr, Ba, Mg or Ce, against experiment: 5 of 6 go the right way. This met our marks. The wrong one is Mg's.", "Other dopants weren't checked, nor the effects of vacancies or strain.", "VASP's r²SCAN+rVV10 differs by 6% on 23 energies (of 36 meV per formula unit on average).", "In undoped crystals, on 33 energies (of 47 meV per formula unit on average), the differences from the RPA are 6% for r²SCAN+rVV10, 33% for r²SCAN, 13% for PBEsol, 35% for LDA and 50% for HSE06.", "A doped cell's stress-free phases are searched twice, the second time harder. So a lower form may remain.", "Another quasi-random arrangement of the dopants changed 84 energies between phases by 24% on average, and 28 meV per formula unit at most."], "energy_over_the_polar_phase_meV_per_formula_unit": {"monoclinic (P2₁/c)": {"r²SCAN+rVV10": -60.8, "r²SCAN": -78.1, "PBEsol": -76.5, "LDA": -66.2, "HSE06": -78.3, "methods_agree_on_the_sign": "yes"}, "antipolar orthorhombic (Pbca)": {"r²SCAN+rVV10": -33.2, "r²SCAN": -27.6, "PBEsol": -29.2, "LDA": -32.1, "HSE06": -21.2, "methods_agree_on_the_sign": "yes"}, "best-oriented polar": {"r²SCAN+rVV10": -16.1, "r²SCAN": -15.9, "PBEsol": -14.8, "LDA": -15.0, "HSE06": -11.8, "methods_agree_on_the_sign": "yes"}}, "lowest_of_these": {"r²SCAN+rVV10": "monoclinic", "r²SCAN": "monoclinic", "PBEsol": "monoclinic", "LDA": "monoclinic", "HSE06": "monoclinic"}, "changes": {"from": "HfO2 with Sr on 3.12% of the cation sites and compensating vacancies on 1.56% of the O sites, as a (001) film at 0% biaxial strain", "the monoclinic (P2₁/c) phase's energy over that of the polar phase in the film's named orientation, in meV per formula unit": {"r²SCAN+rVV10": -35.2, "r²SCAN": -38.2, "PBEsol": -35.6, "LDA": -35.6, "HSE06": -33.4, "methods_agree_on_the_sign": "yes"}, "the antipolar orthorhombic (Pbca) phase's energy over that of the polar phase in the film's named orientation, in meV per formula unit": {"r²SCAN+rVV10": -14.9, "r²SCAN": -11.9, "PBEsol": -14.1, "LDA": -16.1, "HSE06": -5.6, "methods_agree_on_the_sign": "yes"}, "the best-oriented polar phase's energy over that of the polar phase in the film's named orientation, in meV per formula unit": {"r²SCAN+rVV10": -16.1, "r²SCAN": -15.9, "PBEsol": -14.8, "LDA": -15.0, "HSE06": -11.8, "methods_agree_on_the_sign": "yes"}, "the polar phase's gap, in eV": {"r²SCAN+rVV10": -0.15, "r²SCAN": -0.1, "PBEsol": -0.11, "LDA": -0.15, "HSE06": -0.15, "methods_agree_on_the_sign": "yes"}, "the polar phase's last filled and first empty levels, in eV": {"HSE06": [0.05, -0.1]}}, "phases": {"polar orthorhombic (Pca2₁)": {"search": "PET-MAD relaxed 17 starts, of which 17 kept this phase, and r²SCAN+rVV10 refined 1.", "r²SCAN+rVV10": {"a_b_c_A": [5.348, 5.123, 5.01], "volume_per_cation_site_A3": 34.32, "by_element": {"Sr": {"coordination": 6.3, "bond_A": 2.456, "bader_charge_e": 1.59}, "Hf": {"coordination": 6.5, "bond_A": 2.139, "bader_charge_e": 2.73}, "O": {"coordination": 3.3, "bond_A": 2.141, "bader_charge_e": -1.37}}, "mean_anion_shifts_from_fluorite_A": {"tetragonal_along_a": 0.369, "polar_along_c": 0.258, "antipolar_along_c": 0.268}, "mean_stress_in_the_plane_GPa": 8.2, "rms_shift_from_the_pure_phase_A": 0.11}, "r²SCAN": {"a_b_c_A": [5.364, 5.136, 5.03], "angles_deg": [90.0, 89.8, 90.0]}, "PBEsol": {"a_b_c_A": [5.345, 5.123, 5.007]}, "LDA": {"a_b_c_A": [5.297, 5.082, 4.956]}, "gap_eV": {"r²SCAN+rVV10": 4.01, "r²SCAN": 4.11, "PBEsol": 3.58, "LDA": 3.49, "HSE06": 5.14}, "lowest_sites_found": [{"what": "anion vacancy", "bonded_sites": ["Hf", "Hf", "Sr"], "nearest_dopant_A": 2.1}]}, "monoclinic (P2₁/c)": {"search": "PET-MAD relaxed 20 starts, of which 20 kept this phase, and r²SCAN+rVV10 refined 2.", "r²SCAN+rVV10": {"a_b_c_A": [5.348, 5.123, 5.128], "angles_deg": [90.2, 99.5, 90.0], "volume_per_cation_site_A3": 34.64, "by_element": {"Sr": {"coordination": 5.7, "bond_A": 2.383, "bader_charge_e": 1.59}, "Hf": {"coordination": 6.6, "bond_A": 2.121, "bader_charge_e": 2.72}, "O": {"coordination": 3.4, "bond_A": 2.125, "bader_charge_e": -1.36}}, "mean_stress_in_the_plane_GPa": -0.5}, "r²SCAN": {"a_b_c_A": [5.364, 5.136, 5.143], "angles_deg": [90.2, 99.6, 90.0]}, "PBEsol": {"a_b_c_A": [5.345, 5.123, 5.131], "angles_deg": [90.2, 99.8, 90.0]}, "LDA": {"a_b_c_A": [5.297, 5.082, 5.088], "angles_deg": [90.2, 99.9, 90.0]}, "gap_eV": {"r²SCAN+rVV10": 4.31, "r²SCAN": 4.38, "PBEsol": 3.82, "LDA": 3.74, "HSE06": 5.42}, "last_filled_and_first_empty_levels'_shifts_from_the_polar_phase_eV": {"HSE06": [0.02, 0.3]}, "lowest_sites_found": [{"what": "anion vacancy", "bonded_sites": ["Hf", "Hf", "Sr"], "nearest_dopant_A": 2.1}]}, "antipolar orthorhombic (Pbca)": {"search": "PET-MAD relaxed 18 starts, of which 18 kept this phase, and r²SCAN+rVV10 refined 1.", "r²SCAN+rVV10": {"a_b_c_A": [5.348, 5.123, 4.932], "angles_deg": [89.9, 89.8, 90.0], "volume_per_cation_site_A3": 33.78, "by_element": {"Sr": {"coordination": 6.3, "bond_A": 2.48, "bader_charge_e": 1.6}, "Hf": {"coordination": 6.7, "bond_A": 2.14, "bader_charge_e": 2.73}, "O": {"coordination": 3.4, "bond_A": 2.14, "bader_charge_e": -1.37}}, "mean_stress_in_the_plane_GPa": 6.3}, "r²SCAN": {"a_b_c_A": [5.364, 5.136, 4.948], "angles_deg": [89.9, 89.8, 90.0]}, "PBEsol": {"a_b_c_A": [5.345, 5.123, 4.931], "angles_deg": [89.9, 89.8, 90.0]}, "LDA": {"a_b_c_A": [5.297, 5.082, 4.886], "angles_deg": [89.9, 89.8, 90.0]}, "gap_eV": {"r²SCAN+rVV10": 4.69, "r²SCAN": 4.7, "PBEsol": 4.11, "LDA": 4.08, "HSE06": 5.83}, "last_filled_and_first_empty_levels'_shifts_from_the_polar_phase_eV": {"HSE06": [-0.13, 0.57]}, "lowest_sites_found": [{"what": "anion vacancy", "bonded_sites": ["Hf", "Hf", "Sr"], "nearest_dopant_A": 2.0}]}, "tetragonal (P4₂/nmc)": {"search": "PET-MAD relaxed 1 start, of which 0 kept this phase, and r²SCAN+rVV10 refined 1.", "not_found": "In r²SCAN+rVV10 it relaxed to a structure nearer to the polar phase. It ended 0.15 Å rms from the pure polar phase, with 1 atom over 0.7 Å from its sites, and 10% of the way to the monoclinic phase. That end lies at +4.6 meV per formula unit from the polar phase."}, "non-polar orthorhombic (Pbcn)": {"search": "PET-MAD relaxed 2 starts, of which 0 kept this phase, and r²SCAN+rVV10 refined 1.", "not_found": "In r²SCAN+rVV10 it relaxed to a structure nearer to the polar phase. It ended 0.11 Å rms from the pure polar phase, with 0 atoms over 0.7 Å from its sites, and 7% of the way to the antipolar phase. That end lies at -16.1 meV per formula unit from the polar phase."}, "best-oriented polar": {"search": "PET-MAD relaxed 18 starts, of which 18 kept this phase, and r²SCAN+rVV10 refined 2.", "r²SCAN+rVV10": {"a_b_c_A": [5.348, 5.123, 4.969], "volume_per_cation_site_A3": 34.03, "by_element": {"Sr": {"coordination": 6.2, "bond_A": 2.449, "bader_charge_e": 1.59}, "Hf": {"coordination": 6.6, "bond_A": 2.135, "bader_charge_e": 2.73}, "O": {"coordination": 3.3, "bond_A": 2.136, "bader_charge_e": -1.37}}, "mean_stress_in_the_plane_GPa": 5.6}, "r²SCAN": {"a_b_c_A": [5.364, 5.136, 4.987]}, "PBEsol": {"a_b_c_A": [5.345, 5.123, 4.968]}, "LDA": {"a_b_c_A": [5.297, 5.082, 4.921]}, "gap_eV": {"r²SCAN+rVV10": 4.18, "r²SCAN": 4.24, "PBEsol": 3.71, "LDA": 3.66, "HSE06": 5.31}, "last_filled_and_first_empty_levels'_shifts_from_the_polar_phase_eV": {"HSE06": [-0.09, 0.08]}}}, "r²SCAN+rVV10_structure_of_the_polar_phase": {"cell_A": [[10.696, 0.0, 0.0], [0.0, 10.246, 0.0], [0.016, -0.008, 10.02]], "fractional_positions": {"Sr": "0.0011 0.9916 0.9958", "Hf": "0.0175 0.0089 0.5008; 0.9861 0.2403 0.2466; 0.9858 0.2446 0.7527; 0.0190 0.5110 0.0052; 0.0193 0.5017 0.4958; 0.9855 0.7406 0.2551; 0.9904 0.7312 0.7292; 0.2318 0.0090 0.2508; 0.2351 0.0094 0.7516; 0.2620 0.2397 0.9980; 0.2666 0.2406 0.5002; 0.2368 0.5088 0.2496; 0.2353 0.5068 0.7520; 0.2710 0.7455 0.0023; 0.2712 0.7459 0.5012; 0.5157 0.0116 0.9997; 0.5184 0.0106 0.4987; 0.4820 0.2430 0.2491; 0.4844 0.2429 0.7492; 0.5116 0.5046 0.0014; 0.5165 0.5074 0.5022; 0.4846 0.7438 0.2520; 0.4857 0.7444 0.7499; 0.7363 0.0142 0.2454; 0.7359 0.0122 0.7456; 0.7641 0.2472 0.0017; 0.7695 0.2434 0.5000; 0.7336 0.5058 0.2543; 0.7348 0.5099 0.7522; 0.7478 0.7381 0.0104; 0.7649 0.7452 0.5011", "O": "0.1389 0.1479 0.1299; 0.1133 0.1428 0.3757; 0.1381 0.1396 0.6214; 0.1242 0.1585 0.8678; 0.0685 0.4116 0.1791; 0.1849 0.4068 0.4271; 0.0700 0.4098 0.6756; 0.1852 0.4150 0.9311; 0.1401 0.6442 0.1237; 0.1139 0.6394 0.3744; 0.1391 0.6428 0.6221; 0.1050 0.6465 0.8727; 0.0776 0.9004 0.2031; 0.1877 0.9125 0.4404; 0.0640 0.9101 0.6895; 0.1959 0.9016 0.9211; 0.3868 0.1076 0.1228; 0.3647 0.1093 0.3742; 0.3897 0.1099 0.6234; 0.3660 0.1071 0.8739; 0.3196 0.3442 0.1774; 0.4342 0.3428 0.4290; 0.3184 0.3435 0.6780; 0.4321 0.3419 0.9261; 0.3891 0.6082 0.1265; 0.3637 0.6099 0.3751; 0.3893 0.6089 0.6253; 0.3608 0.6109 0.8745; 0.3245 0.8447 0.1787; 0.4358 0.8443 0.4279; 0.3221 0.8433 0.6777; 0.4435 0.8415 0.9292; 0.6321 0.1450 0.1219; 0.6154 0.1422 0.3711; 0.6381 0.1453 0.6215; 0.6100 0.1409 0.8722; 0.5682 0.4067 0.1775; 0.6828 0.4079 0.4290; 0.5700 0.4113 0.6811; 0.6838 0.4153 0.9295; 0.6326 0.6396 0.1316; 0.6117 0.6431 0.3795; 0.6402 0.6443 0.6292; 0.6079 0.6415 0.8793; 0.5773 0.9035 0.1712; 0.6857 0.9085 0.4237; 0.5715 0.9094 0.6756; 0.7021 0.9107 0.9250; 0.8728 0.1221 0.1300; 0.8666 0.1052 0.3763; 0.8898 0.1111 0.6237; 0.8526 0.1275 0.8655; 0.8207 0.3508 0.1766; 0.9333 0.3416 0.4244; 0.8181 0.3475 0.6737; 0.9301 0.3566 0.9227; 0.8843 0.6122 0.1204; 0.8603 0.6105 0.3731; 0.8882 0.6020 0.6199; 0.8602 0.6477 0.8704; 0.8306 0.8517 0.1618; 0.9354 0.8374 0.4349; 0.8239 0.8453 0.6782"}}, "run_times": ["one phase's search with PET-MAD, and its r²SCAN+rVV10 relaxations in our DFT code, 10 runs (95 atoms): 397 to 3,605 s each on 4 vCPUs (AMD EPYC).", "tighter r²SCAN+rVV10 relaxations of the phases in our DFT code, 5 runs (95 atoms): 80 to 115 s each on 8 vCPUs (Intel Xeon).", "one phase's r²SCAN+rVV10 relaxations in our DFT code as a clamped film, with starts and steps from PET-MAD, 6 runs (95 atoms): 163 to 588 s each on 8 vCPUs (AMD EPYC 9755, Intel Xeon).", "r²SCAN+rVV10 single points in our DFT code, with a search for lower electronic states and Bader charges (95 atoms): 3,294 s on 8 vCPUs (AMD EPYC).", "the phases, bands and saddle relaxed again in r²SCAN, in our DFT code, with steps from PET-MAD (95 atoms): 3,591 s on 8 vCPUs (AMD EPYC).", "tighter r²SCAN relaxations of the phases in our DFT code (95 atoms): 235 s on 8 vCPUs (AMD EPYC).", "r²SCAN single points in our DFT code, with a search for lower electronic states (95 atoms): 2,009 s on 8 vCPUs (Intel Xeon).", "the phases, bands and saddle relaxed again in PBEsol, in our DFT code, with steps from PET-MAD (95 atoms): 5,153 s on 8 vCPUs (Intel Xeon).", "tighter PBEsol relaxations of the phases in our DFT code (95 atoms): 511 s on 8 vCPUs (Intel Xeon).", "PBEsol single points in our DFT code, with a search for lower electronic states (95 atoms): 275 s on 8 vCPUs (AMD EPYC).", "the phases, bands and saddle relaxed again in LDA, in our DFT code, with steps from PET-MAD (95 atoms): 7,709 s on 8 vCPUs (Intel Xeon).", "tighter LDA relaxations of the phases in our DFT code (95 atoms): 162 s on 8 vCPUs (AMD EPYC).", "LDA single points in our DFT code, with a search for lower electronic states (95 atoms): 425 s on 8 vCPUs (Intel Xeon).", "HSE06 single points in our DFT code, with a search for lower electronic states (95 atoms): 2,654 s on 16 vCPUs (AMD EPYC).", "HSE06 single points in our DFT code, with a search for lower electronic states, 2 runs (95 atoms): 19 to 49 s each on one H100."]}